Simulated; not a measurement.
{"formula": "LaCr2Si2C", "space_group": "P4/mmm", "property": "surface energy and work function", "of": {"face": "(1 0 1)", "termination": "half a plane of CrC, with Si at 0.75 Å beneath it as cut"}, "method": {"name": "r²SCAN on a slab", "program": "dft", "known_error": "In our r²SCAN tests on four faces of Fe and Ni, work functions were 0.25 to 1.0 eV too low, and Fe's mean surface energy matched measurement; other magnets' are untested."}, "notes": ["The slab was started in the crystal's magnetic order, and no other was tried at the face.", "The surface stress is rough: in our test on one face of a metal, it went from 0.8 to 1.9 N/m with the mesh and the thickness.", "The moments are sizes, for each element's outermost atoms, however deep those lie. Each is within a sphere whose radius is about 0.4 of its atom's shortest bond, so a change in that bond at the face changes the value by that alone.", "The cut leaves half of one plane on each side, and a face that ends in a whole plane can have very different values.", "The cut breaks 14.5 La–Cr (3.43 Å), 14.5 La–Si (3.11 Å), 7.2 Cr–Cr (2.84 Å), 7.2 Cr–Si (2.51 Å), 3.6 Cr–C (2.01 Å), 3.6 La–C (2.79 Å), 3.6 La–La (4.02 Å) and 3.6 Si–Si (2.55 Å) bonds per nm², for the two new faces together.", "The slab is bare and stoichiometric. A learned potential (PET-OMat) chose its cut and starting positions, from which r²SCAN relaxed it. A reconstruction may have been missed, and no other thickness was tried.", "The remaining notes are on the crystal's structure and ground state.", "r²SCAN puts the magnetic metals Cr, Fe and Co too low in energy beside many of their compounds, so one that has been made can seem unstable, most of all where that element is among its competing phases.", "r²SCAN can give a metal moments that are too large, or that the real one lacks, and can choose the wrong order."], "values": {"surface_energy_J_per_m2": 1.53, "work_function_eV": 4.29, "tensile_surface_stress_averaged_over_directions_N_per_m": 0.2, "outer_atoms_move_out_from_slab_middle_A": {"Cr": -0.12, "C": -0.07}, "moment_within_spheres_of_topmost_atoms_μB": {"Cr": 2.34}, "their_moment_within_spheres_in_the_crystal_μB": {"Cr": 1.54}}, "structure": {"cell": {"a": 4.017, "c": 5.572}, "sites": [["La", "1a", 0, 0, 0], ["Cr", "2e", 0, 0.5, 0.5], ["Si", "2h", 0.5, 0.5, 0.2287], ["C", "1b", 0, 0, 0.5]], "relaxed_in": "r²SCAN", "starting_structure": "a calculated one from the Materials Project", "slab": {"atoms": 48, "thickness_A": 13.0, "surface_cell": {"a": 4.02, "b": 13.74, "gamma": 90.0}}}, "ground_state": {"method": "r²SCAN", "program": "dft", "energy_above_hull_meV_per_atom": 26, "magnetic_order": "antiferromagnetic"}, "notes_on_the_results": {"notes": ["Another cut of this face gives 1.54 J/m², as the mean of its two sides."]}, "run_times": {"this_property": ["The learned potential PET-OMat, first guess at the structure, which DFT may not use (12 atoms): 8 s on 4 vCPUs (AMD EPYC).", "The learned potential PET-OMat, screening and relaxations of candidate slabs, 3 runs (at most 96 atoms): from 41 s (1 face) to 3.6 min (12 faces) on 16 vCPUs (AMD EPYC), summing to 5.0 min.", "r²SCAN relaxation in a fixed cell, 6 runs (spin-polarised, cell with vacuum): from 21 s (12 atoms, 81 k-points, 4 steps) to 3.6 min (48 atoms, 27 k-points, 5 steps) on 16 vCPUs, summing to 9.2 min.", "r²SCAN single point, 10 runs (spin-polarised): from 19 s (12 atoms, 196 k-points, cell with vacuum) to 3.4 min (48 atoms, 56 k-points, cell with vacuum) on 16 vCPUs (AMD EPYC), summing to 13 min.", "Together these used 7.2 vCPU-hours.", "These runs were for 6 cuts of its faces together."]}}